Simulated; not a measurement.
{"formula": "Ag3P11", "space_group": "Cm", "property": "Seebeck coefficient against doping and temperature", "of": {"carriers": "holes"}, "method": {"name": "Boltzmann equation at a constant relaxation time, on HSE06's bands with spin–orbit coupling, as our own script fitted them to its levels and r²SCAN's", "program": "The DFT code and BoltzTraP2 26.3.1", "known_error": "In our tests on 16 doped crystals with gaps under 1 eV in r²SCAN, it missed 66 measured coefficients by 20 μV/K in the median, and nine in ten by under 70."}, "notes": ["BoltzTraP2 interpolated the bands from 486 k-points that symmetry leaves distinct, and misses further points near the edges by about 1 meV.", "Each mass is that of one parabolic band with as many holes and the same conductivity or Seebeck coefficient.", "The values without an axis are for grains of all orientations side by side. In so low a symmetry the axes are the conductivity's principal ones, which are found anew at each doping and temperature.", "While one sign of carrier conducts, the coefficient depends on how the relaxation time changes with energy, and not on its length. The second set of values has scattering in proportion to the density of states, which in doped crystals missed measurements by more, nearly always falling short, and sometimes had the wrong sign.", "The highest power factor is sought among the dopings of 10¹⁷ to 10²¹ per cm³ that give the coefficient the carriers' own sign, and leave the Fermi level within 0.5 eV of the gap.", "Doping only moves the Fermi level in the static crystal's bands, which is crude at 10²¹ per cm³. Phonon drag and polarons are left out, and whether the crystal can be so doped or so heated isn't calculated."], "values": {"net_doping_per_cm3": [1e+18, 1e+19, 1e+20, 1e+21], "seebeck_coefficient_microvolt_per_K": {"300 K": [380, 192, 59, 25], "600 K": [474, 280, 116, 50], "900 K": [538, 343, 168, 72]}, "seebeck_coefficient_with_scattering_by_density_of_states_microvolt_per_K": {"300 K": [325, 144, 23, -13], "600 K": [413, 220, 55, -33], "900 K": [466, 270, 90, -31]}, "seebeck_coefficient_by_axis_microvolt_per_K": {"best conducting": {"300 K": [378, 190, 58, 23], "600 K": [472, 278, 115, 42], "900 K": [536, 340, 166, 59]}, "second": {"300 K": [379, 191, 55, 33], "600 K": [468, 273, 105, 64], "900 K": [527, 331, 186, 92]}, "third": {"300 K": [388, 200, 66, 20], "600 K": [486, 292, 128, 48], "900 K": [556, 360, 154, 75]}}, "conductivity_over_relaxation_time_1e18_per_ohm_m_s": {"300 K": [0.07, 0.69, 5.7, 28], "600 K": [0.062, 0.61, 5.2, 26], "900 K": [0.053, 0.52, 4.5, 23]}, "conductivity_over_relaxation_time_by_axis_1e18_per_ohm_m_s": {"best conducting": {"300 K": [0.12, 1.1, 9.1, 46], "600 K": [0.1, 0.99, 8.4, 41], "900 K": [0.085, 0.83, 7.2, 36]}, "second": {"300 K": [0.053, 0.52, 4.1, 24], "600 K": [0.046, 0.45, 3.7, 23], "900 K": [0.037, 0.37, 3.3, 21]}, "third": {"300 K": [0.041, 0.41, 3.8, 13], "600 K": [0.039, 0.39, 3.6, 13], "900 K": [0.036, 0.35, 3.1, 13]}}, "undoped_seebeck_coefficient_microvolt_per_K": {"900 K": 153}, "undoped_seebeck_coefficient_with_scattering_by_density_of_states_microvolt_per_K": {"900 K": 711}, "undoped_seebeck_coefficient_by_axis_microvolt_per_K": {"best conducting": {"900 K": 277}, "second": {"900 K": -100}, "third": {"900 K": 236}}, "undoped_conductivity_over_relaxation_time_1e18_per_ohm_m_s": {"900 K": 0.001}, "undoped_conductivity_over_relaxation_time_by_axis_1e18_per_ohm_m_s": {"best conducting": {"900 K": 0.0015}, "second": {"900 K": 0.00093}, "third": {"900 K": 0.00065}}, "undoped_carriers_of_each_sign_per_cm3": {"900 K": 1.2e+16}, "fermi_level_below_the_valence_band_top_eV": {"300 K": [-0.05, 0.02, 0.17, 0.48], "600 K": [-0.16, -0.03, 0.14, 0.46], "900 K": [-0.29, -0.11, 0.1, 0.42]}, "conductivity_mass_in_electron_masses": {"300 K": [0.4, 0.41, 0.5, 1.0], "600 K": [0.45, 0.46, 0.54, 1.1], "900 K": [0.54, 0.54, 0.62, 1.2]}, "seebeck_mass_in_electron_masses": {"300 K": [0.41, 0.42, 0.43, 0.85], "600 K": [0.43, 0.43, 0.46, 0.84], "900 K": [0.47, 0.48, 0.52, 0.83]}, "highest_power_factor_over_relaxation_time_1e10_W_per_m_K2_s": {"300 K": 2.7, "600 K": 7.1, "900 K": 13}, "doping_at_that_power_factor_per_cm3": {"300 K": 2e+19, "600 K": 7e+19, "900 K": 3e+20}, "seebeck_coefficient_at_that_power_factor_microvolt_per_K": {"300 K": 140, "600 K": 140, "900 K": 108}, "gap_of_these_bands_eV": 1.44}, "structure": {"cell": {"a": 13.049, "b": 7.587, "c": 6.637, "beta": 118.92}, "sites": [["Ag", "2a", 0, 0, 0], ["Ag", "2a", 0.2921, 0, 0.0269], ["Ag", "2a", 0.589, 0, 0.7982], ["P", "2a", 0.0832, 0, 0.7245], ["P", "2a", 0.4917, 0, 0.0485], ["P", "2a", 0.8104, 0, 0.0399], ["P", "4b", 0.0209, 0.2443, 0.5272], ["P", "4b", 0.0802, 0.2713, 0.2622], ["P", "4b", 0.2627, 0.3507, 0.498], ["P", "4b", 0.3333, 0.2775, 0.2676]], "relaxed_in": "r²SCAN", "starting_structure": "a measured one from the Crystallography Open Database"}, "ground_state": {"method": "r²SCAN", "program": "dft", "energy_above_hull_meV_per_atom": 0, "magnetic_order": "none"}, "notes_on_the_results": {"notes": ["The bands are r²SCAN's, corrected by a fit to HSE06's own levels at 49 k-points. Near the edges the fit misses a point that is left out of it by about 7 meV, on average.", "The bands have a gap of 1.44 eV, against a gap of 0.97 eV in r²SCAN with spin–orbit coupling.", "Within 0.3 eV of their top, the valence bands have maxima at Γ (one valley).", "The undoped values hang on the gap, and the coefficient above all on the assumption that electrons and holes have the same relaxation time. At 900 K they hold only for a perfect crystal, since a real one's defects can outnumber so few carriers. At 300 and 600 K the gap is too wide for the sums to give them.", "The remaining notes are on the crystal's structure and ground state.", "At its size, the gap in r²SCAN is typically 20 to 40% too narrow, by our tests, and can be under half the real one."]}, "run_times": {"this_property": ["r²SCAN+SOC single point with band energies, 8 runs (14 atoms, 72 k-points): from 22 s (bands at 7 k-points) to 78 s (bands at 118 k-points) on 16 vCPUs (AMD EPYC), summing to 6.8 min.", "Gaussian-process model of a hybrid's correction to the bands, 4 runs: 4 to 5 s each on 4 vCPUs (AMD EPYC), summing to 17 s.", "HSE06+SOC single point with band energies, 3 runs (14 atoms, 16 k-points, light settings): from 4.4 min (bands at 12 k-points) to 5.8 min (bands at 18 k-points) on 16 vCPUs (AMD EPYC), summing to 15 min.", "BoltzTraP2, band interpolation and Boltzmann transport (14 atoms, 18 bands, 486 irreducible k-points): 5 s on 4 vCPUs (AMD EPYC).", "BoltzTraP2, band interpolation and search for valleys (14 atoms, 18 bands, 486 irreducible k-points): 3 s on 4 vCPUs (AMD EPYC).", "Together these used 5.9 vCPU-hours."]}}